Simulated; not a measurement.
{"formula": "Ag2PbCl4", "space_group": "C2/m", "property": "spin–orbit splittings at the band edges", "method": {"name": "r²SCAN with spin–orbit coupling", "program": "dft", "known_error": "In our tests on 11 semiconductors with no atom heavier than tellurium, r²SCAN's split-off energies were typically 5% under the measured ones (in Carrier and Wei, arXiv:cond-mat/0403409), while its gaps are usually too narrow, and its spin splittings have had only one test against measurement (Sakano et al., arXiv:1205.3005)."}, "notes": ["The bands, and so the gap, were made self-consistent with spin–orbit coupling, with no atom moved.", "The crystal has an inversion, which with time reversal keeps every level twofold, so no band's spins are split.", "Coordinates of k are in the reciprocal axes of the conventional cell.", "The remaining notes are on the crystal's structure and ground state.", "r²SCAN+rVV10 puts Cu's and Ag's filled d levels too high, so such a compound's gap is typically 1 to 2 eV too narrow, and can close.", "With spin–orbit coupling a gap in r²SCAN+rVV10 is usually too narrow, so it needn't be nearer the real one than the gap without."], "values": {"r²SCAN_gap_without_the_coupling_eV": 3.09, "r²SCAN_gap_with_the_coupling_eV": 2.82, "valence_top_at": "zone-boundary point k = (0, 0, 0.5)", "conduction_bottom_at": "near k = (0.42, 0, 0.04)", "valence_spin_splitting_meV": 0, "valence_spin_splitting_coefficient_α_eV_Å": 0, "conduction_spin_splitting_meV": 0, "conduction_spin_splitting_coefficient_α_eV_Å": 0}, "structure": {"cell": {"a": 11.533, "b": 4.354, "c": 7.612, "beta": 102.88}, "sites": [["Ag", "4i", 0.3726, 0, 0.442], ["Pb", "2a", 0, 0, 0], ["Cl", "4i", 0.123, 0, 0.3772], ["Cl", "4i", 0.3675, 0, 0.1101]], "relaxed_in": "r²SCAN+rVV10", "starting_structure": "a calculated one from the Alexandria database"}, "ground_state": {"method": "r²SCAN+rVV10", "program": "dft", "energy_above_hull_meV_per_atom": 62, "magnetic_order": "none"}, "notes_on_the_results": {"notes": ["Without the coupling, neither edge is a threefold level that lies clear of the other bands, so no split-off energy is given."]}, "run_times": {"this_property": ["r²SCAN single point, 2 runs (7 atoms): 7 s (60 k-points) and 12 s (225 k-points) on 4 vCPUs (Intel Xeon).", "r²SCAN single point with band energies, 3 runs (7 atoms, 60 k-points): from 7 s (bands at 10 k-points) to 16 s (bands at 88 k-points) on 4 vCPUs (Intel Xeon), summing to 32 s.", "r²SCAN+SOC single point with band energies (7 atoms, 60 k-points, with a search for the band edges over many further k-points): 10 s on 16 vCPUs (Intel Xeon).", "Together these used 6.1 vCPU-minutes."]}}